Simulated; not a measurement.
{"step": "Ru(chd)(CO)2* → Ru(chd)(CO)* + CO*", "abbreviations": {"chd": "1,3-cyclohexadiene, C6H8"}, "face": "Ru(10-11)", "about": "Part of a network of reactions for the thermal atomic layer deposition of Ru on itself. The slab was cut from the crystal at rev-vdW-DF2's lattice (a = 2.711, c = 4.276 Å), and is 6.5 Å thick, with its lowest 50% of atoms held. In rev-vdW-DF2 its surface energy is 10% above that of the lowest face that was tried, (0001). In rev-vdW-DF2's tests of this slab with Cl, CO and an adatom, a finer k-mesh than the energies' moved an energy of adsorption by up to 0.02 eV (1.0%), a wider cell (where the site was the same) by 0.008 eV (0.4%), and more held layers by 0.09 eV (4.8%), where the percentages are of those energies' mean size.", "method": "Plane-wave PAW DFT in our DFT code. rev-vdW-DF2 made the structures and vibrations, from starts that learned potentials proposed, and r²SCAN+rVV10, optB88-vdW and RPBE are single points on those structures. optB88-vdW is close kin to rev-vdW-DF2, so their agreement shows little, and RPBE has no dispersion, so it binds large fragments too weakly. A star marks what is adsorbed. Each fragment is alone in its cell on a clean face, where a film that grows is crowded and rough. Energies are electronic, with no zero-point energy unless they say so. The slab is Ru96, with its lowest 48 atoms held, in a cell of 1.59 nm² by 25 Å, with a dipole correction. Its k-mesh is 2×2 shifted for structures and 2×2 shifted for energies, which are extrapolated from a Gaussian smearing of 0.2 eV. Each energy had a search for lower electronic states. rev-vdW-DF2's also tested for a magnet, and the other methods have spin only where it found one. Wavenumbers are with the slab held still, so by the reduced mass the stretch of a bond to one of its atoms is too low, by up to about half where that atom is much the lighter. Reactants and products are each at their lowest found, and apart, from runs that aren't among those timed here. Atoms count as bonded within 1.22 times the sum of their covalent radii plus 0.1 Å, and hollows of different stacking aren't told apart.", "search": "The learned potential PET-MAD began 18 scans and 40 guesses with the bonds half made, and refined the lowest, which it also tried at 24 other places. Another learned potential climbed from 32 copies of the lowest tops. DFT tried 4 of the lowest paths, and a lower one may exist. Moves between sites and conformers are taken to be faster than the step. One calculator jumped between all these structures, which is the likely cause of any warning on its trajectory's energy.", "known_errors": ["Against 15 barriers of small molecules on Ru, Rh, Ir and NiAl, derived from measurements (three are those of functionals that match molecular beams, one of them RPBE), the mean absolute error was 0.41 eV (46% of the mean size) in rev-vdW-DF2, 0.50 (55%) in r²SCAN+rVV10, 0.35 (39%) in optB88-vdW and 0.16 (18%) in RPBE. On average rev-vdW-DF2 put the 7 from the gas 0.56 eV (77%) too low, the 5 splittings on the surface 0.29 eV (31%) too low and the 3 recombinations 0.28 eV (22%) too high. In rev-vdW-DF2, 29 differences between them of over 0.2 eV (0.87 on average) were 58% off, and 86% had the right sign. So rev-vdW-DF2 missed our pass mark (0.2 eV and 25%, with differences under 50% off and 85% right in sign). RPBE met it. Trends between faces are barely tested. No measured case had a halogen, a precursor or a large ligand, or was on Mo or a silicide.", "In all 26 whole reactions that were checked against tabulated enthalpies (of metal halides, carbonyls and RuO₄), all four methods put the way from the gaseous precursor to the film too far uphill, by a mean 1.6 to 1.9 eV a molecule (47% to 57% of the mean size). Their spread doesn't show this error, and how it's shared among the steps is unknown.", "A random 162 steps were searched again on PET-MAD alone, about three times as hard and from another seed. In rev-vdW-DF2 its top was over 0.1 eV lower (about 14% of a typical barrier) in 24, and that much higher in 11. Only 10 of the lower ones were converged saddles that lead to the products, and those were at most 0.5 eV lower.", "As a test of the program alone, VASP made r²SCAN+rVV10 single points on the same structures for 1099 steps of smaller fragments without spin. Its barriers differed from our DFT code's by a mean 0.004 eV (0.6% of their mean size), and by at most 0.03."], "outcome": "In DFT a rough band between a minimum of the reactants and one of the products showed no saddle above both, so the top is the highest minimum on it.", "top_above_the_reactants_eV": {"r²SCAN+rVV10": 0.25, "optB88-vdW": 0.12, "RPBE": 0.14}, "rates": {"about": "By transition-state theory, at kT/h over the highest in free energy of the top and the two sides, with no tunnelling, diffusion or count of equivalent paths. Where two fragments meet, a constant is per site, and is to be multiplied by both coverages. The adsorbate's atoms vibrate harmonically on a rigid slab, with imaginary modes and those under 50 cm⁻¹ raised to that, which understates the entropy of what is loosely bound.", "°C": [200, 300, 400], "forward": {"rev-vdW-DF2_zero_point_change_to_the_top_eV": -0.03, "rev-vdW-DF2_prefactor_over_the_top_at_300_°C_per_s": "9.9e+13", "log10_rate_constant_per_s": {"rev-vdW-DF2": [11.9, 12.4, 12.7], "r²SCAN+rVV10": [11.4, 12.0, 12.4], "optB88-vdW": [12.9, 13.1, 13.1], "RPBE": [12.6, 13.0, 13.1], "range": [1.5, 1.1, 0.7], "range_without_RPBE": [1.5, 1.1, 0.7]}}}, "in_rev-vdW-DF2": {"apart": {"Ru(chd)(CO)2*": "Ru to 4 Ru; C to 3 Ru; O to 1 Ru; C to 2 Ru; O to 2 Ru", "Ru(chd)(CO)*": "Ru to 4 Ru; C to 1 Ru (×2); C to 3 Ru; H to 1 Ru (×2); C to 2 Ru", "CO*": "C to 4 Ru"}, "along_the_path": {"before": {"eV_against_the_top_on_the_structures_mesh": 0.0, "parting_Ru1–C16_Å": 2.23, "bonded": "Ru to 4 Ru; C to 1 Ru; C to 2 Ru; O to 1 Ru"}, "top": {"eV_against_the_top_on_the_structures_mesh": 0.0, "parting_Ru1–C16_Å": 2.23, "bonded": "Ru to 4 Ru; C to 1 Ru; C to 2 Ru; O to 1 Ru"}, "after": {"eV_against_the_top_on_the_structures_mesh": -0.22, "parting_Ru1–C16_Å": 3.9, "bonded": "Ru to 4 Ru; C to 1 Ru; C to 3 Ru; C to 2 Ru; O to 1 Ru"}}, "at_the_top": {"bonds_to_the_slab_Å": {"Ru1–Ru(s)": [2.68, 2.71, 2.73, 2.74], "C16–Ru(s)": [1.95], "C18–Ru(s)": [2.04, 2.3], "O19–Ru(s)": [2.23]}, "own_bonds_Å": {"Ru1–C2": 2.17, "Ru1–C4": 2.17, "C2–C4": 1.43, "Ru1–C6": 2.32, "C4–C6": 1.44, "C6–C8": 1.51, "C8–C11": 1.53, "Ru1–C14": 2.25, "C2–C14": 1.43, "C11–C14": 1.51, "Ru1–C16": 2.23, "C16–O17": 1.18, "Ru1–C18": 1.99, "C18–O19": 1.24}, "bader_charge_e": -0.66, "bader_charges_e": {"Ru1": 0.48, "C2": -0.1, "C4": -0.1, "C6": -0.16, "C8": 0.05, "C11": 0.05, "C14": -0.09, "C16": 0.72, "O17": -1.11, "C18": 0.45, "O19": -1.09}, "work_function_eV": {"clean": 5.2, "with_it": 4.72}, "d_band_centre_of_the_bonded_atoms_when_clean_eV": -1.37, "largest_move_of_a_slab_atom_Å": 0.11, "wavenumbers_cm-1": "33 59 62 70 80 115 137 144 166 188 234 252 266 297 315 357 375 417 425 434 514 521 530 603 743 798 828 841 866 900 931 977 985 996 1054 1093 1116 1136 1198 1244 1285 1311 1363 1381 1398 1413 1427 1448 1771 2721 2850 2908 2923 2975 3063 3093 3105", "structure_Å": "Ru1 0.00 0.00 1.83; C2 -0.05 -0.38 3.97; H3 0.80 -0.01 4.55; C4 -1.13 0.49 3.61; H5 -1.17 1.53 3.93; C6 -2.13 -0.09 2.74; H7 -2.91 0.61 2.41; C8 -2.57 -1.50 3.04; H9 -3.26 -1.88 2.24; H10 -3.20 -1.48 3.95; C11 -1.37 -2.44 3.21; H12 -1.29 -3.12 2.34; H13 -1.49 -3.08 4.10; C14 -0.08 -1.66 3.34; H15 0.82 -2.27 3.41; C16 0.45 2.18 1.93; O17 0.91 2.77 2.85; C18 1.84 -0.71 1.57; O19 2.70 -1.41 2.13; Ru(s) 1.80 0.31 -0.20; Ru(s) 0.03 -1.78 -0.26; Ru(s) -0.22 2.08 0.10; Ru(s) -2.01 -0.09 0.06; Ru(s) 2.68 -2.22 0.05"}}, "notes": ["Whatever has over nine atoms other than H is in a wider cell than the rest. Each energy is taken against its own cell's clean slab.", "Another path has a saddle in rev-vdW-DF2, at +0.06 eV from this top."], "doubts": ["Some of these results are doubtful; see the notes after them."], "notes_on_the_results": {"doubts": ["Ru(chd)(CO)* has a ring that lies on the slab, and holds its Ru by only one carbon, so it's well on the way to splitting."]}, "run_times": ["a search for a fragment's poses with the learned potential PET-MAD (115 atoms): 838 s on 16 vCPUs (AMD EPYC).", "a search for a step's saddles with the learned potential PET-MAD (115 atoms): 1,051 s on 16 vCPUs (AMD EPYC).", "rev-vdW-DF2 search for a saddle and its ends in our DFT code, with the learned potential PET-MAD choosing the steps, 2 runs (115 atoms): 2,537 to 5,613 s each on 16 vCPUs (Intel Xeon).", "rev-vdW-DF2 relaxation of a slab in our DFT code (96 atoms): 107 s on 16 vCPUs (Intel Xeon).", "rev-vdW-DF2 single point on a slab in our DFT code, with a search for lower electronic states, 3 runs (96 to 115 atoms): 45 to 553 s each on 16 vCPUs (AMD EPYC, Intel Xeon).", "r²SCAN+rVV10 single point on a slab in our DFT code, with a search for lower electronic states, 2 runs (96 to 115 atoms): 422 to 452 s each on 16 vCPUs (AMD EPYC, Intel Xeon).", "optB88-vdW single point on a slab in our DFT code, with a search for lower electronic states, 2 runs (96 to 115 atoms): 58 to 99 s each on 16 vCPUs (AMD EPYC, Intel Xeon).", "RPBE single point on a slab in our DFT code, with a search for lower electronic states, 2 runs (96 to 115 atoms): 39 to 96 s each on 16 vCPUs (AMD EPYC, Intel Xeon).", "searches for saddles and their ends with a learned potential, and not DFT (115 atoms): 34 s on one shared H100.", "rev-vdW-DF2 force constants of an adsorbate by finite differences in our DFT code, 4 runs (115 atoms): 1,363 to 3,495 s each on 16 vCPUs (AMD EPYC, Intel Xeon)."]}